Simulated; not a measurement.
{"formula": "Li2Pb3HfS6", "space_group": "C2/m", "property": "band gap", "method": {"name": "HSE06, without phonons or spin–orbit coupling, but for the values that name the coupling", "program": "dft", "known_error": "In our tests on 56 compounds of Tl, Pb or Bi, HSE06 without spin–orbit coupling missed the measured gap by 0.5 eV on average, and was usually too wide."}, "notes": ["The change that spin–orbit coupling makes to the gap is from HSE06 made self-consistent with it.", "In our tests on 16 gaps under 4 eV, HSE06 with the coupling was 0.2 eV narrower than measured on average, and it can be 1 eV narrower in an ionic crystal.", "Coordinates of k are in the reciprocal axes of the conventional cell."], "structure": {"cell": {"a": 6.865, "b": 11.946, "c": 6.944, "beta": 107.63}, "sites": [["Li", "4g", 0, 0.1844, 0], ["Pb", "2c", 0, 0, 0.5], ["Pb", "4h", 0, 0.3328, 0.5], ["Hf", "2b", 0, 0.5, 0], ["S", "4i", 0.2724, 0, 0.2371], ["S", "8j", 0.2306, 0.3465, 0.2079]], "relaxed_in": "r²SCAN", "starting_structure": "a calculated one from the Alexandria database"}, "values": {"band_gap_eV": 1.9, "gap_type": "indirect", "valence_top_at": "zone-boundary point k = (0, 0, 0.5)", "conduction_bottom_at": "zone-boundary point k = (0, 1, 0)", "least_direct_gap_eV": 2.22, "least_direct_gap_at": "zone-boundary point k = (0, 1, 0)", "band_gap_with_spin_orbit_eV": 1.63, "least_direct_gap_with_spin_orbit_eV": 1.85}, "ground_state": {"method": "r²SCAN", "program": "dft", "energy_above_hull_meV_per_atom": 60, "band_gap_eV": 1.62, "band_gap_with_spin_orbit_eV": 1.32, "magnetic_order": "none"}, "run_times": {"this_property": ["HSE06 single point with band energies, 2 runs (12 atoms): 16 s (36 k-points, bands at 4 k-points) and 16 s (18 k-points, bands at 2 k-points) on 16 vCPUs (Intel Xeon).", "HSE06+SOC single point with band energies (12 atoms, 18 k-points, bands at 2 k-points): 1.7 min on 16 vCPUs (Intel Xeon).", "Together these used 36 vCPU-minutes."]}}